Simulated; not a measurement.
{"material": "amorphous P₁₅Ge₅Te₄₅Se₃₅", "nominal_atomic_percent": {"Ge": 5.0, "P": 15.0, "Se": 35.0, "Te": 45.0}, "how_its_cells_were_made": "A learned potential (a NEP) cooled 6 melts of about 100 atoms (starting temperature 1200 K) at 0.7 K/ps, under 0.3 GPa, and another, PET-MAD, annealed them. VASP, in r²SCAN+rVV10 without spin, then relaxed each glass's atoms and volume at 0 K. The melts were cooled under a load, which was chosen to bring six trial glasses near their measured densities. So fast a quench leaves more disorder than a real glass has, and the composition may really crystallise or unmix.", "cell": "Number 1 of 6. One cell's values scatter about the glass's.", "atoms_in_the_cell": {"Ge": 5, "P": 14, "Se": 34, "Te": 44}, "structure": {"method": "A learned potential's quench, last relaxed in r²SCAN+rVV10 by our DFT code.", "cubic_cell_side_angstrom": 14.603, "positions_angstrom": {"Ge": [[13.02, 6.71, 13.1], [2.22, 0.5, 4.18], [3.14, 6.74, 4.38], [5.18, 8.44, 1.77], [4.2, 13.61, 6.79]], "P": [[1.22, 13.83, 11.97], [0.65, 8.22, 10.05], [14.59, 7.55, 3.83], [13.12, 8.8, 0.81], [1.69, 7.67, 14.21], [11.26, 0.75, 1.94], [0.56, 8.85, 5.54], [5.38, 14.07, 11.53], [13.57, 7.51, 8.8], [3.36, 8.78, 13.19], [7.79, 9.37, 3.94], [11.31, 14.46, 9.56], [7.2, 13.16, 9.06], [2.36, 10.97, 10.68]], "Se": [[2.79, 2.8, 4.32], [11.6, 5.02, 12.16], [1.04, 5.62, 4.51], [10.21, 0.19, 5.48], [13.33, 0.67, 10.16], [2.3, 0.99, 12.95], [0.21, 14.44, 5.08], [1.86, 12.72, 9.29], [14.37, 0.22, 8.09], [3.21, 0.82, 7.91], [6.8, 0.57, 10.1], [4.16, 13.74, 4.44], [11.84, 8.35, 9.88], [14.26, 10.61, 4.4], [2.12, 0.51, 1.8], [6.63, 13.29, 13.35], [0.75, 6.76, 12.13], [2.8, 9.04, 5.03], [13.43, 6.5, 0.83], [0.2, 10.19, 11.04], [6.59, 13.55, 6.9], [2.85, 11.73, 7.34], [0.65, 9.56, 0.29], [5.57, 9.81, 3.72], [2.66, 12.17, 12.61], [2.37, 8.18, 8.8], [12.11, 8.87, 13.31], [11.75, 2.09, 0.19], [3.44, 6.82, 2.0], [4.86, 5.63, 5.44], [4.56, 6.93, 12.84], [4.33, 10.05, 0.24], [10.31, 0.34, 11.48], [5.44, 12.19, 10.15]], "Te": [[11.98, 10.03, 5.69], [7.55, 7.9, 6.07], [7.72, 10.0, 12.69], [13.58, 13.29, 12.91], [4.01, 2.93, 6.57], [6.97, 1.92, 3.95], [13.52, 2.11, 6.37], [11.67, 11.9, 9.57], [8.52, 11.71, 4.48], [9.06, 0.23, 0.81], [1.71, 12.59, 1.67], [10.38, 2.5, 3.76], [9.59, 1.39, 7.6], [6.74, 4.41, 2.89], [4.83, 14.05, 0.44], [12.46, 6.98, 5.06], [9.42, 12.43, 11.89], [1.73, 3.99, 8.17], [10.27, 12.35, 0.16], [0.6, 2.86, 12.66], [6.2, 9.81, 7.95], [4.66, 3.94, 0.84], [5.56, 8.03, 10.52], [3.72, 5.42, 9.5], [9.43, 5.47, 13.51], [7.94, 4.49, 9.43], [5.63, 3.73, 10.73], [13.2, 12.08, 7.24], [5.82, 1.9, 14.14], [13.68, 12.73, 1.07], [10.88, 11.58, 3.1], [8.19, 7.66, 11.18], [9.96, 8.17, 7.69], [7.57, 3.35, 6.81], [14.1, 3.12, 0.61], [9.15, 5.52, 5.01], [9.01, 3.65, 1.12], [12.88, 3.64, 3.68], [8.8, 10.68, 8.59], [8.71, 9.72, 0.67], [11.84, 3.59, 8.19], [10.49, 7.18, 3.14], [13.87, 5.06, 9.63], [7.33, 7.24, 1.0]]}}, "density": {"method": "The volume that VASP's r²SCAN+rVV10 gave after the learned potential's quench.", "known_error": "It was about 4% under the measured density in 32 chalcogenide glasses and films.", "g_per_cm3": 4.85}, "thermal_conductivity": {"method": "Calculated by the harmonic theory of Allen and Feldman, in r²SCAN+rVV10 without spin, by our plane-wave PAW DFT code. That relaxed the cell's atoms again at its volume, to 0.003 eV/Å, and found its force constants by perturbation theory, at 300 eV and Γ. They were interpolated to 4×4×4 wavevectors. The long-ranged forces of the Born charges are left out in this cell, and the levels there are smeared by 0.05 eV. A mode's diffusivity sums its couplings to the others by the heat flux, and we gave that sum's delta function a Gaussian's standard deviation of 0.34 meV, which is four spacings of the lower half of the modes. The modes have Bose–Einstein statistics, and the structure is frozen at every temperature. Anharmonicity, the long free paths of sound waves, any electrons' heat and a film's interfaces are left out.", "known_error": "It usually reads low, and it failed its check on changes. For about 35 chalcogenide glasses and films at room temperature, it gave a median of about 0.75 of the measured value, and 0.6 to 1.15 for eight in ten. Most bulk selenides read about 0.7, as did Ge₂Sb₂Te₅, the best-measured film, while one laboratory's films and two Te-rich glasses mostly read high. It followed the changes among bulk Ge–Ga–Se glasses, but among like tellurides it did worse than assuming none. Other temperatures are unchecked, and many such glasses soften or crystallise below 600 K.", "cautions": ["Some of these results are doubtful; see the notes after them."], "at_300_k_w_per_m_k": 0.142, "along_x_y_and_z_at_300_k_w_per_m_k": [0.149, 0.135, 0.141], "by_temperature_w_per_m_k": {"100 K": 0.133, "150 K": 0.138, "200 K": 0.14, "250 K": 0.141, "300 K": 0.142, "400 K": 0.142, "500 K": 0.142, "600 K": 0.142}, "notes_on_the_results": {"cautions": ["In this cell, some interpolated modes away from Γ are imaginary, and are left out.", "Its response to a field was very uneven, or off by over 10% by the program's estimate, so it was run again without the field."]}}, "run_times": ["r²SCAN+rVV10 relaxation, perturbation theory with a field and Allen–Feldman sums in our DFT code (97 atoms): 1,129 s on 16 vCPUs (AMD EPYC).", "r²SCAN+rVV10 relaxation, perturbation theory and Allen–Feldman sums in our DFT code (97 atoms): 888 s on 16 vCPUs (AMD EPYC)."]}